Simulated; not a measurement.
{"formula": "RbPu2Cl7", "space_group": "Cmmm", "property": "relaxed structure and formation energy", "method": {"name": "r²SCAN+rVV10", "program": "dft", "known_error": "On compounds of Pa to Cm in our tests, with or without rVV10, it missed over 50 measured formation enthalpies by 0.07 to 0.08 eV per atom and 147 volumes by 2.2% on average."}, "notes": ["A learned potential took the relaxation's first steps, and DFT finished it. No distortion of lower symmetry was looked for, except any that an order of spins or orbitals brings, so the crystal may be unstable against one.", "The values with spin–orbit coupling rest on a further run, with no atom moved and the spins started along c. All the others leave it out. With Pa to Cm we haven't tested the coupling's effect on the formation energy against measurement, and it can differ much between functionals and between programs.", "The hull is built from a list of measured and predicted phases of these elements, in the same method. Most of those were relaxed by a learned potential and then loosely by DFT, which in a few left the potential's cell as it was.", "In our tests the cohesive energies of Th to Cm missed by up to 1 eV per atom.", "The density takes Pu's mass number as 244.", "A label such as Cl1 counts that element's sites, in the structure's order.", "The formation energy is relative to bcc Rb, distorted δ-Pu (not its usual form, antiferromagnetic in r²SCAN+rVV10, unlike the real metal) and Cl₂ molecules.", "Our list of phases has no other structure of this formula, so none was compared.", "A partly filled 5f shell has several states in r²SCAN, and a calculation can end in one that is up to 0.1 eV per atom above the lowest, with another gap and another ranking of the magnetic orders.", "The moments on plutonium are the spins alone, without the orbital moment, which opposes the spin and is usually as large or larger. The real moments on plutonium, and their order, may be quite different, or they may vanish. With five 5f electrons plutonium's real moment is about 1 μB at most, and with six it is zero, so a larger spin here doesn't mean a larger real moment.", "Plutonium has no stable isotope, so this crystal is radioactive.", "Its gap is called direct or indirect in the zone of the magnetic cell, which is twice as large as the crystal's primitive cell and folds its bands. r²SCAN puts the filled 5f levels of plutonium too high and the empty ones too low, so the real gap may be much wider than r²SCAN's, as it was by 1.5 to 2 eV in our tests of three dioxides.", "With spin–orbit coupling a gap in r²SCAN+rVV10 is usually too narrow, so it needn't be nearer the real one than the gap without.", "r²SCAN+rVV10 can choose the wrong magnetic order, or give one to a crystal that really has none."], "values": {"formation_energy_eV_per_atom": -2.429, "energy_above_hull_meV_per_atom": 67, "cohesive_energy_eV_per_atom": 4.17, "band_gap_eV": 0.94, "gap_is_direct": false, "least_direct_gap_eV": 0.97, "density_g_per_cm3": 4.23, "volume_Å3_per_atom": 32.23, "magnetic_order": "antiferromagnetic", "kind_of_order_is_decided_in_this_method": true, "net_moment_μB_per_formula_unit": 0.0, "formation_energy_with_spin_orbit_eV_per_atom": -2.408, "band_gap_with_spin_orbit_eV": 0.67, "dimensions_of_bonding": 3, "is_polar": false, "nearest_neighbours_Å": {"Pu–Cl": 2.7, "Rb–Cl": 3.67}, "neighbours": {"Rb": "10 Cl (8 at 3.67 and 2 at 3.98 Å)", "Pu": "7 Cl at 2.70 to 2.83 Å [PuCl₇ pentagonal bipyramid]", "Cl1": "2 Pu at 2.73 Å (180° apart)", "Cl2": "2 Pu at 2.70 Å (171° apart) and 1 Rb at 3.98 Å", "Cl3": "2 Pu at 2.81 and 2.83 Å (108° apart) and 2 Rb at 3.67 Å"}, "lowest_mixture_of_other_formulas": [{"formula": "PuCl3", "space_group": "P6_3/m", "share_of_atoms": 0.6, "formation_energy_eV_per_atom": -2.514, "structure_is_from": "the Materials Project"}, {"formula": "Rb2PuCl5", "space_group": "Pnma", "share_of_atoms": 0.4, "formation_energy_eV_per_atom": -2.468, "structure_is_from": "the Materials Project"}], "energy_above_that_mixture_meV_per_atom": 67}, "structure": {"cell": {"a": 8.642, "b": 13.853, "c": 5.385}, "sites": [["Rb", "2a", 0, 0, 0], ["Pu", "4j", 0, 0.303, 0.5], ["Cl", "2c", 0.5, 0, 0.5], ["Cl", "4i", 0, 0.2876, 0], ["Cl", "8q", 0.1872, 0.1372, 0.5]], "relaxed_in": "r²SCAN+rVV10", "before_relaxation": {"source": "a calculated one from the Alexandria database", "space_group": "Cmmm", "cell": {"a": 8.674, "b": 14.067, "c": 5.408}, "sites": [["Rb", "2a", 0, 0, 0], ["Pu", "4j", 0, 0.3054, 0.5], ["Cl", "2c", 0.5, 0, 0.5], ["Cl", "4i", 0, 0.2961, 0], ["Cl", "8q", 0.1868, 0.1403, 0.5]]}}, "notes_on_the_results": {"notes": ["Through its 7 Cl, Pu shares edges with 2 Pu, and corners with 3 Pu. That count leaves out Rb."]}, "run_times": {"relaxation_and_ground_state": ["The learned potential PET-OMat, first guess at the structure, which DFT may not use (10 atoms): 7 s on 4 vCPUs (AMD EPYC).", "r²SCAN+rVV10 single point, 8 runs (10 atoms, spin-polarised): from 47 s to 1.9 min (both of those: 45 k-points, light settings) on 4 vCPUs (Intel Xeon), summing to 8.6 min.", "r²SCAN+rVV10 single point, 11 runs (spin-polarised): from 21 s (10 atoms, 192 k-points) to 81 s (20 atoms, 24 k-points, light settings) on 16 vCPUs, summing to 7.0 min.", "r²SCAN+rVV10 relaxation, 4 runs (spin-polarised): from 93 s (20 atoms, 60 k-points, 2 steps) to 3.7 min (20 atoms, 45 k-points, 9 steps) on 16 vCPUs, summing to 8.8 min.", "r²SCAN+rVV10 single point with band energies, 3 runs (20 atoms, spin-polarised): from 39 s (60 k-points, bands at 57 k-points) to 99 s (60 k-points, bands at 22 k-points) on 16 vCPUs, summing to 3.0 min.", "r²SCAN+rVV10+SOC single point with band energies, 2 runs (20 atoms, 3×3×3 k-mesh): 5.0 min (bands at 8 k-points) and 24 min (with a search for the band edges over many further k-points) on 16 vCPUs (Intel Xeon).", "Together these used 13 vCPU-hours."]}}